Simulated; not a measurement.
{"formula": "Sn2(SO4)3", "space_group": "P-1", "property": "spin–orbit splittings at the band edges", "method": {"name": "r²SCAN with spin–orbit coupling", "program": "dft", "known_error": "In our tests on 11 semiconductors with no atom heavier than tellurium, r²SCAN's split-off energies were typically 5% under the measured ones (in Carrier and Wei, arXiv:cond-mat/0403409), while its gaps are usually too narrow, and its spin splittings have had only one test against measurement (Sakano et al., arXiv:1205.3005)."}, "notes": ["The bands, and so the gap, were made self-consistent with spin–orbit coupling, with no atom moved.", "The crystal has an inversion, which with time reversal keeps every level twofold, so no band's spins are split.", "Coordinates of k are in the reciprocal axes of the conventional cell.", "The remaining notes are on the crystal's structure and ground state.", "The gap in r²SCAN is typically 20 to 30% too narrow, by our tests."], "values": {"r²SCAN_gap_without_the_coupling_eV": 3.78, "r²SCAN_gap_with_the_coupling_eV": 3.78, "valence_top_at": "zone-boundary point k = (0.5, 0, 0.5)", "conduction_bottom_at": "near k = (0.08, −0.17, 0.08)", "valence_spin_splitting_meV": 0, "valence_spin_splitting_coefficient_α_eV_Å": 0, "conduction_spin_splitting_meV": 0, "conduction_spin_splitting_coefficient_α_eV_Å": 0}, "structure": {"cell": {"a": 4.866, "b": 8.196, "c": 12.192, "alpha": 89.03, "beta": 86.52, "gamma": 73.25}, "sites": [["Sn", "1a", 0, 0, 0], ["Sn", "1b", 0, 0, 0.5], ["Sn", "2i", 0.2101, 0.4787, 0.2439], ["S", "2i", 0.1388, 0.8433, 0.7501], ["S", "2i", 0.3689, 0.2855, 0.5146], ["S", "2i", 0.3654, 0.2787, 0.9579], ["O", "2i", 0.0436, 0.7011, 0.7125], ["O", "2i", 0.0585, 0.0676, 0.1566], ["O", "2i", 0.109, 0.9748, 0.6613], ["O", "2i", 0.1951, 0.3579, 0.6108], ["O", "2i", 0.2065, 0.3582, 0.0564], ["O", "2i", 0.2795, 0.1391, 0.4688], ["O", "2i", 0.2917, 0.1146, 0.9339], ["O", "2i", 0.3139, 0.7768, 0.0243], ["O", "2i", 0.3248, 0.7912, 0.4511], ["O", "2i", 0.3217, 0.3847, 0.8609], ["O", "2i", 0.3746, 0.4025, 0.4241], ["O", "2i", 0.4346, 0.7893, 0.7814]], "relaxed_in": "r²SCAN", "starting_structure": "a calculated one from the Open Quantum Materials Database"}, "ground_state": {"method": "r²SCAN", "program": "dft", "energy_above_hull_meV_per_atom": 1, "magnetic_order": "none"}, "notes_on_the_results": {"notes": ["Without the coupling, neither edge is a threefold level that lies clear of the other bands, so no split-off energy is given."]}, "run_times": {"this_property": ["r²SCAN+SOC single point with band energies (34 atoms, 24 k-points, with a search for the band edges over many further k-points): 37 s on 16 vCPUs (AMD EPYC)."]}}